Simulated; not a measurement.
{"material": "CuGa₂ on Si(110)", "family": "metallic compounds on silicon and germanium", "design": {"semiconductor": "Si", "face": "(110)", "contact": "CuGa2"}, "name": "CuGa₂ on Si(110)", "semiconductor": "Si", "semiconductor_face": "(110)", "contact": "CuGa2", "contact_structure": "relaxed from COD 1524302", "contact_space_group": "P4/mmm", "spin": "none, so any magnetic order is left out", "terminating_element": null, "segregated_element": null, "method": "Periodic cells of alternating semiconductor and contact, each with two interfaces and its own orientation of the contact, which takes the strain. The learned potential PET-MAD chose each cell's endings and arrangement. Our DFT code then relaxed all but the semiconductor's middle in r²SCAN (PAW, 480 eV). A barrier joins r²SCAN's Fermi level to the bulk's HSE06 band edges through the electrostatic potential in that middle, with spin–orbit coupling in the valence edge. It and the interface energy are means of the cell's two interfaces. The interface energy is against the bulk semiconductor and the strained contact, whose strain energy is the learned potential's, at the chemical potentials given, which are in the middle of any range that is left free, and against the pure element for any added atoms. That with no reservoir has each cell at the potentials that favour it least, of those that the two crystals allow. A relaxation has settled once its forces are under 0.12 eV/Å and the next step promises under 0.03 eV, or once they are under 0.35 eV/Å and two steps have gained under 0.03 eV.", "check_against_measurements": {"summary": "This method failed its comparison with measurements on such contacts. Against published barriers of 12 compound contacts on Si and Ge, half of them sputtered nitrides and most with one reading, it was 0.30 eV off (root mean square). The difference between two contacts was 0.36 eV off, which is worse than the 0.26 eV of predicting none, and had the right sign in only 7 of 18 pairs that differ by 0.2 eV or more. Three of the nitrides, including the worst miss, had an amorphous layer at the interface, which the calculation lacks, but it fails without them too. SiGe and interface energies are unchecked. So these values are this method's, and aren't known to be a real contact's.", "properties": {}}, "notes": ["every interface is clean and at 0 K; the search lets the outer 3 to 4 Å of each crystal mix, which for a reactive metal can take up most or all of the contact, as that may be only 11 Å thick", "the search is short and can miss the lowest arrangement, and the barriers have no image lowering or band bending", "the k-mesh is shifted to leave out the zone's centre, so states at a band's very edge aren't sampled; a negative barrier means that the Fermi level lies in the band, and its size is rough", "VASP supplied the band edges' small steps from the k-mesh to the true extrema, and the spin–orbit shift"], "electron_barrier_eV": 0.71, "hole_barrier_eV": 0.4, "hse06_band_gap_eV": 1.12, "interface_energy_J_per_m2": 0.78, "interface_energy_with_no_reservoir_J_per_m2": 0.82, "values_are": "means over the cells", "cells_without_a_result": 0, "barrier_standard_error_eV": 0.08, "barrier_standard_error_is": "from the 0.14 eV by which such a contact's cells usually scatter", "chemical_potentials_against_the_elements_eV": {"Si": 0.0, "Cu": -0.12, "Ga": -0.06}, "cells": [{"contact_face": "(001)", "contact_strains_percent": [2.5, -3.4], "area_angstrom2": 62.8, "formula": "Cu24Ga48Si78", "electron_barrier_eV": 0.65, "hole_barrier_eV": 0.47, "interface_energy_J_per_m2": 0.72, "k_mesh": [6, 2, 1], "largest_force_eV_per_angstrom": 0.028, "relaxation_settled": true, "thickest_mixed_layer_angstrom": 0.0, "contact_atoms": 72, "contact_atoms_over_3.6_angstrom_from_the_semiconductors": 56, "structure_from_the_learned_potential": {"lattice_angstrom": [[0.0, 5.44, 0.0], [-11.539, 0.0, 0.0], [-4.954, -0.016, 42.371]], "species": ["Ga", "Ga", "Ga", "Ga", "Ga", "Ga", "Ga", "Ga", "Cu", "Cu", "Cu", "Cu", "Cu", "Cu", "Cu", "Cu", "Ga", "Ga", "Ga", "Ga", "Ga", "Ga", "Ga", "Ga", "Si", "Si", "Si", "Si", "Si", "Si", "Si", "Si", "Si", "Si", "Si", "Si", "Si", "Si", "Si", "Si", "Si", "Si", "Si", "Si", "Si", "Si", "Si", "Si", "Si", "Si", "Si", "Si", "Si", "Si", "Si", "Si", "Si", "Si", "Si", "Si", "Si", "Si", "Si", "Si", "Si", "Si", "Si", "Si", "Si", "Si", "Si", "Si", "Si", "Si", "Si", "Si", "Si", "Si", "Si", "Si", "Si", "Si", "Si", "Si", "Si", "Si", "Si", "Si", "Si", "Si", "Si", "Si", "Si", "Si", "Si", "Si", "Si", "Si", "Si", "Si", "Si", "Si", "Ga", "Ga", "Ga", "Ga", "Ga", "Ga", "Ga", "Ga", "Cu", "Cu", "Cu", "Cu", "Cu", "Cu", "Cu", "Cu", "Ga", "Ga", "Ga", "Ga", "Ga", "Ga", "Ga", "Ga", "Ga", "Ga", "Ga", "Ga", "Ga", "Ga", "Ga", "Ga", "Cu", "Cu", "Cu", "Cu", "Cu", "Cu", "Cu", "Cu", "Ga", "Ga", "Ga", "Ga", "Ga", "Ga", "Ga", "Ga"], "cartesian_positions_angstrom": [[-9.028, 4.759, -17.068], [-3.258, 2.05, -17.066], [-9.055, 2.054, -17.064], [-3.284, 4.755, -17.063], [-6.161, 4.763, -17.053], [-6.141, 2.054, -17.054], [-0.392, 2.046, -17.053], [-0.37, 4.756, -17.055], [-7.606, 0.729, -15.44], [-1.835, 0.648, -15.436], [-4.705, 0.696, -15.433], [-10.472, 0.68, -15.434], [-7.602, 3.384, -15.41], [-1.83, 3.433, -15.409], [-4.712, 3.405, -15.388], [-10.483, 3.412, -15.388], [-8.963, 4.769, -13.77], [-3.194, 2.044, -13.771], [-6.225, 4.756, -13.773], [-0.455, 2.058, -13.768], [-9.105, 1.976, -13.75], [-6.11, 1.956, -13.746], [-3.334, 4.837, -13.752], [-0.337, 4.858, -13.748], [-1.923, 2.607, -11.549], [-7.692, 4.217, -11.553], [-5.79, 2.788, -11.51], [-0.018, 4.03, -11.511], [-9.559, 2.749, -11.503], [-3.792, 4.069, -11.505], [-5.756, 1.383, -9.621], [-11.527, 5.431, -9.62], [-9.614, 1.365, -9.612], [-3.844, 0.012, -9.613], [-1.911, 1.316, -9.614], [-7.682, 0.062, -9.612], [-1.917, 2.724, -7.711], [-7.684, 4.09, -7.711], [-9.61, 2.728, -7.691], [-5.762, 2.729, -7.689], [-3.842, 4.085, -7.693], [-11.53, 4.081, -7.69], [-1.919, 1.367, -5.778], [-9.611, 1.362, -5.772], [-5.766, 1.361, -5.772], [0.001, 0.004, -5.769], [-7.69, 0.001, -5.775], [-3.84, 0.004, -5.77], [0.0, 4.08, -3.846], [-7.693, 4.08, -3.846], [-3.846, 4.08, -3.846], [-9.616, 2.72, -3.846], [-5.77, 2.72, -3.846], [-1.923, 2.72, -3.846], [-9.616, 1.36, -1.923], [-5.77, 1.36, -1.923], [-1.923, 1.36, -1.923], [-7.693, 0.0, -1.923], [-3.846, 0.0, -1.923], [0.0, 0.0, -1.923], [-7.693, 4.08, 0.0], [-3.846, 4.08, 0.0], [0.0, 4.08, 0.0], [-5.77, 2.72, 0.0], [-1.923, 2.72, 0.0], [-9.616, 2.72, 0.0], [-5.77, 1.36, 1.923], [-1.923, 1.36, 1.923], [-9.616, 1.36, 1.923], [-3.846, 0.0, 1.923], [0.0, 0.0, 1.923], [-7.693, 0.0, 1.923], [-3.846, 4.08, 3.846], [0.0, 4.08, 3.846], [-7.693, 4.08, 3.846], [-1.923, 2.72, 3.846], [-9.616, 2.72, 3.846], [-5.77, 2.72, 3.846], [-1.928, 1.357, 5.77], [-9.619, 1.362, 5.776], [-5.772, 1.356, 5.77], [-0.002, 0.0, 5.771], [-7.699, -0.0, 5.771], [-3.85, -0.004, 5.777], [-11.548, 4.072, 7.689], [-7.698, 4.074, 7.69], [-5.778, 2.719, 7.69], [-1.93, 2.718, 7.691], [-3.854, 4.079, 7.709], [-9.624, 2.714, 7.711], [-3.86, 0.046, 9.611], [-9.629, 1.299, 9.609], [-7.699, 5.431, 9.615], [-1.928, 1.352, 9.611], [-0.016, 5.42, 9.617], [-5.786, 1.363, 9.615], [-7.743, 4.038, 11.503], [-1.975, 2.737, 11.503], [-11.518, 4.02, 11.507], [-5.747, 2.756, 11.507], [-9.623, 2.585, 11.546], [-3.853, 4.195, 11.55], [-8.166, 4.826, 13.744], [-11.162, 4.833, 13.745], [-2.398, 1.953, 13.746], [-5.392, 1.947, 13.747], [-2.53, 4.745, 13.766], [-8.3, 2.033, 13.765], [-11.038, 2.038, 13.769], [-5.266, 4.74, 13.773], [-1.016, 3.392, 15.386], [-6.788, 3.392, 15.387], [-9.666, 3.417, 15.405], [-3.895, 3.367, 15.409], [-6.79, 0.674, 15.426], [-1.02, 0.668, 15.426], [-9.664, 0.63, 15.429], [-3.894, 0.711, 15.431], [-5.358, 2.035, 17.05], [-11.126, 4.74, 17.05], [-11.102, 2.031, 17.051], [-5.334, 4.745, 17.052], [-2.441, 2.036, 17.058], [-8.212, 4.74, 17.059], [-8.237, 2.033, 17.059], [-2.466, 4.744, 17.06], [-8.224, 2.03, 19.544], [-5.34, 2.029, 19.537], [-2.45, 2.028, 19.545], [-11.106, 2.029, 19.538], [-8.22, 4.75, 19.545], [-5.336, 4.748, 19.538], [-2.454, 4.748, 19.544], [-11.109, 4.749, 19.538], [-6.779, 0.673, 21.182], [-3.901, 0.672, 21.182], [-1.009, 0.672, 21.182], [-9.671, 0.672, 21.182], [-6.779, 3.392, 21.183], [-3.901, 3.392, 21.182], [-1.009, 3.392, 21.183], [-9.671, 3.392, 21.182], [-8.223, 2.03, 22.82], [-5.341, 2.03, 22.829], [-2.458, 2.029, 22.819], [-11.108, 2.029, 22.828], [-8.227, 4.751, 22.82], [-5.338, 4.75, 22.828], [-2.454, 4.749, 22.819], [-11.111, 4.749, 22.829]]}, "structure_relaxed_in_r2scan": {"lattice_angstrom": [[0.0, 5.44, 0.0], [-11.539, 0.0, 0.0], [-4.932, -0.015, 42.379]], "species": ["Ga", "Ga", "Ga", "Ga", "Ga", "Ga", "Ga", "Ga", "Cu", "Cu", "Cu", "Cu", "Cu", "Cu", "Cu", "Cu", "Ga", "Ga", "Ga", "Ga", "Ga", "Ga", "Ga", "Ga", "Si", "Si", "Si", "Si", "Si", "Si", "Si", "Si", "Si", "Si", "Si", "Si", "Si", "Si", "Si", "Si", "Si", "Si", "Si", "Si", "Si", "Si", "Si", "Si", "Si", "Si", "Si", "Si", "Si", "Si", "Si", "Si", "Si", "Si", "Si", "Si", "Si", "Si", "Si", "Si", "Si", "Si", "Si", "Si", "Si", "Si", "Si", "Si", "Si", "Si", "Si", "Si", "Si", "Si", "Si", "Si", "Si", "Si", "Si", "Si", "Si", "Si", "Si", "Si", "Si", "Si", "Si", "Si", "Si", "Si", "Si", "Si", "Si", "Si", "Si", "Si", "Si", "Si", "Ga", "Ga", "Ga", "Ga", "Ga", "Ga", "Ga", "Ga", "Cu", "Cu", "Cu", "Cu", "Cu", "Cu", "Cu", "Cu", "Ga", "Ga", "Ga", "Ga", "Ga", "Ga", "Ga", "Ga", "Ga", "Ga", "Ga", "Ga", "Ga", "Ga", "Ga", "Ga", "Cu", "Cu", "Cu", "Cu", "Cu", "Cu", "Cu", "Cu", "Ga", "Ga", "Ga", "Ga", "Ga", "Ga", "Ga", "Ga"], "cartesian_positions_angstrom": [[-9.02, 4.762, -17.09], [-3.25, 2.05, -17.09], [-9.061, 2.051, -17.074], [-3.291, 4.762, -17.074], [-6.165, 4.763, -17.074], [-6.144, 2.054, -17.066], [-0.395, 2.049, -17.075], [-0.374, 4.759, -17.066], [-7.609, 0.735, -15.469], [-1.838, 0.638, -15.468], [-4.707, 0.696, -15.48], [-10.477, 0.677, -15.48], [-7.609, 3.378, -15.428], [-1.838, 3.436, -15.427], [-4.71, 3.401, -15.414], [-10.48, 3.412, -15.414], [-8.945, 4.786, -13.773], [-3.175, 2.027, -13.773], [-6.249, 4.773, -13.795], [-0.479, 2.041, -13.794], [-9.133, 1.965, -13.759], [-6.087, 1.95, -13.756], [-3.362, 4.848, -13.759], [-0.316, 4.863, -13.755], [-1.92, 2.611, -11.529], [-7.69, 4.201, -11.53], [-5.787, 2.784, -11.497], [-0.017, 4.028, -11.497], [-9.556, 2.742, -11.489], [-3.787, 4.069, -11.49], [-5.754, 1.379, -9.61], [-11.524, 5.431, -9.609], [-9.611, 1.358, -9.6], [-3.842, 0.011, -9.6], [-1.909, 1.317, -9.594], [-7.679, 0.052, -9.593], [-1.914, 2.725, -7.703], [-7.684, 4.08, -7.703], [-9.612, 2.726, -7.688], [-5.76, 2.728, -7.686], [-3.841, 4.08, -7.688], [-11.53, 4.08, -7.686], [-1.921, 1.365, -5.774], [-9.609, 1.361, -5.769], [-5.768, 1.36, -5.769], [0.003, 0.005, -5.768], [-7.689, -0.003, -5.773], [-3.842, 0.003, -5.768], [0.0, 4.08, -3.846], [-7.693, 4.08, -3.846], [-3.846, 4.08, -3.846], [-9.616, 2.72, -3.846], [-5.77, 2.72, -3.846], [-1.923, 2.72, -3.846], [-9.616, 1.36, -1.923], [-5.77, 1.36, -1.923], [-1.923, 1.36, -1.923], [-7.693, 0.0, -1.923], [-3.846, 0.0, -1.923], [0.0, 0.0, -1.923], [-7.693, 4.08, 0.0], [-3.846, 4.08, 0.0], [0.0, 4.08, 0.0], [-5.77, 2.72, 0.0], [-1.923, 2.72, 0.0], [-9.616, 2.72, 0.0], [-5.77, 1.36, 1.923], [-1.923, 1.36, 1.923], [-9.616, 1.36, 1.923], [-3.846, 0.0, 1.923], [0.0, 0.0, 1.923], [-7.693, 0.0, 1.923], [-3.846, 4.08, 3.846], [0.0, 4.08, 3.846], [-7.693, 4.08, 3.846], [-1.923, 2.72, 3.846], [-9.616, 2.72, 3.846], [-5.77, 2.72, 3.846], [-1.931, 1.357, 5.767], [-9.621, 1.362, 5.773], [-5.772, 1.356, 5.767], [-0.004, 0.001, 5.768], [-7.699, 0.0, 5.768], [-3.851, -0.006, 5.774], [-11.551, 4.074, 7.684], [-7.699, 4.074, 7.686], [-5.782, 2.721, 7.684], [-1.929, 2.72, 7.685], [-3.856, 4.073, 7.702], [-9.626, 2.72, 7.701], [-3.862, 0.044, 9.592], [-9.631, 1.309, 9.591], [-7.7, 5.438, 9.6], [-1.931, 1.355, 9.599], [-0.018, 5.428, 9.605], [-5.787, 1.365, 9.604], [-7.753, 4.048, 11.488], [-1.984, 2.741, 11.489], [-11.522, 4.027, 11.491], [-5.752, 2.763, 11.492], [-9.629, 2.599, 11.528], [-3.859, 4.191, 11.528], [-8.142, 4.838, 13.756], [-11.186, 4.845, 13.751], [-2.373, 1.947, 13.756], [-5.416, 1.94, 13.752], [-2.547, 4.767, 13.773], [-8.316, 2.019, 13.773], [-11.012, 2.023, 13.784], [-5.242, 4.762, 13.786], [-1.014, 3.395, 15.409], [-6.785, 3.39, 15.41], [-9.662, 3.421, 15.423], [-3.892, 3.364, 15.424], [-6.786, 0.676, 15.474], [-1.017, 0.668, 15.474], [-9.663, 0.624, 15.464], [-3.893, 0.72, 15.464], [-5.356, 2.038, 17.062], [-11.126, 4.745, 17.062], [-11.1, 2.035, 17.072], [-5.331, 4.748, 17.072], [-2.437, 2.036, 17.066], [-8.207, 4.747, 17.067], [-8.245, 2.035, 17.082], [-2.475, 4.748, 17.082], [-8.228, 2.038, 19.562], [-5.319, 2.03, 19.551], [-2.436, 2.028, 19.557], [-11.116, 2.035, 19.545], [-8.206, 4.754, 19.557], [-5.346, 4.747, 19.545], [-2.458, 4.744, 19.562], [-11.088, 4.752, 19.552], [-6.771, 0.683, 21.188], [-3.9, 0.661, 21.184], [-1.001, 0.66, 21.188], [-9.67, 0.682, 21.185], [-6.771, 3.384, 21.187], [-3.901, 3.398, 21.186], [-1.001, 3.399, 21.187], [-9.671, 3.385, 21.186], [-8.215, 2.038, 22.809], [-5.326, 2.035, 22.829], [-2.465, 2.029, 22.816], [-11.123, 2.03, 22.823], [-8.235, 4.754, 22.816], [-5.354, 4.752, 22.822], [-2.445, 4.744, 22.809], [-11.096, 4.747, 22.83]]}}, {"contact_face": "(100)", "contact_strains_percent": [0.4, -3.4], "area_angstrom2": 62.8, "formula": "Cu16Ga40Si78", "electron_barrier_eV": 0.72, "hole_barrier_eV": 0.4, "interface_energy_J_per_m2": 0.85, "k_mesh": [6, 2, 1], "largest_force_eV_per_angstrom": 0.031, "relaxation_settled": true, "thickest_mixed_layer_angstrom": 0.0, "contact_atoms": 56, "contact_atoms_over_3.6_angstrom_from_the_semiconductors": 40, "structure_from_the_learned_potential": {"lattice_angstrom": [[0.0, 5.44, 0.0], [-11.539, 0.0, 0.0], [-0.025, -0.014, 39.141]], "species": ["Ga", "Ga", "Ga", "Ga", "Ga", "Ga", "Ga", "Ga", "Cu", "Cu", "Cu", "Cu", "Ga", "Ga", "Ga", "Ga", "Ga", "Ga", "Ga", "Ga", "Si", "Si", "Si", "Si", "Si", "Si", "Si", "Si", "Si", "Si", "Si", "Si", "Si", "Si", "Si", "Si", "Si", "Si", "Si", "Si", "Si", "Si", "Si", "Si", "Si", "Si", "Si", "Si", "Si", "Si", "Si", "Si", "Si", "Si", "Si", "Si", "Si", "Si", "Si", "Si", "Si", "Si", "Si", "Si", "Si", "Si", "Si", "Si", "Si", "Si", "Si", "Si", "Si", "Si", "Si", "Si", "Si", "Si", "Si", "Si", "Si", "Si", "Si", "Si", "Si", "Si", "Si", "Si", "Si", "Si", "Si", "Si", "Si", "Si", "Si", "Si", "Si", "Si", "Ga", "Ga", "Ga", "Ga", "Ga", "Ga", "Ga", "Ga", "Cu", "Cu", "Cu", "Cu", "Ga", "Ga", "Ga", "Ga", "Ga", "Ga", "Ga", "Ga", "Cu", "Cu", "Cu", "Cu", "Ga", "Ga", "Ga", "Ga", "Ga", "Ga", "Ga", "Ga", "Cu", "Cu", "Cu", "Cu"], "cartesian_positions_angstrom": [[-9.282, 4.776, -16.733], [-3.512, 2.04, -16.734], [-6.053, 4.772, -16.729], [-0.285, 2.037, -16.726], [-9.365, 2.061, -16.678], [-3.594, 4.756, -16.685], [-0.203, 4.753, -16.678], [-5.972, 2.058, -16.674], [-7.672, 3.37, -15.307], [-1.9, 3.448, -15.308], [-7.67, 0.771, -15.303], [-1.903, 0.604, -15.301], [-9.432, 1.942, -13.818], [-5.916, 1.937, -13.809], [-3.661, 4.877, -13.816], [-0.147, 4.875, -13.813], [-9.066, 4.763, -13.773], [-3.3, 2.057, -13.779], [-6.287, 4.759, -13.764], [-0.52, 2.053, -13.76], [-7.683, 4.207, -11.563], [-1.912, 2.616, -11.562], [-9.558, 2.771, -11.519], [-5.802, 2.776, -11.517], [-3.79, 4.046, -11.519], [-0.028, 4.043, -11.518], [-9.611, 1.375, -9.624], [-5.756, 1.376, -9.624], [-11.528, 5.444, -9.626], [-3.839, 5.446, -9.627], [-1.913, 1.329, -9.616], [-7.684, 0.055, -9.616], [-1.916, 2.731, -7.71], [-7.685, 4.094, -7.71], [-9.61, 2.732, -7.696], [-5.762, 2.732, -7.695], [-3.842, 4.09, -7.697], [-11.528, 4.089, -7.697], [-1.919, 1.371, -5.781], [-9.611, 1.364, -5.775], [-5.766, 1.364, -5.775], [0.001, 0.006, -5.769], [-7.689, 0.002, -5.774], [-3.84, 0.006, -5.769], [0.0, 4.08, -3.846], [-7.693, 4.08, -3.846], [-3.846, 4.08, -3.846], [-9.616, 2.72, -3.846], [-5.77, 2.72, -3.846], [-1.923, 2.72, -3.846], [-9.616, 1.36, -1.923], [-5.77, 1.36, -1.923], [-1.923, 1.36, -1.923], [-7.693, 0.0, -1.923], [-3.846, 0.0, -1.923], [0.0, 0.0, -1.923], [-7.693, 4.08, 0.0], [-3.846, 4.08, 0.0], [0.0, 4.08, 0.0], [-5.77, 2.72, 0.0], [-1.923, 2.72, 0.0], [-9.616, 2.72, 0.0], [-5.77, 1.36, 1.923], [-1.923, 1.36, 1.923], [-9.616, 1.36, 1.923], [-3.846, 0.0, 1.923], [0.0, 0.0, 1.923], [-7.693, 0.0, 1.923], [-3.846, 4.08, 3.846], [0.0, 4.08, 3.846], [-7.693, 4.08, 3.846], [-1.923, 2.72, 3.846], [-9.616, 2.72, 3.846], [-5.77, 2.72, 3.846], [-1.926, 1.361, 5.776], [-9.617, 1.358, 5.772], [-5.776, 1.357, 5.772], [-0.004, -0.001, 5.773], [-7.698, -0.007, 5.778], [-3.85, 0.0, 5.772], [-3.854, 4.076, 7.695], [-11.546, 4.075, 7.696], [-5.774, 2.718, 7.695], [-9.626, 2.719, 7.696], [-7.699, 4.077, 7.71], [-1.931, 2.714, 7.709], [-7.706, 0.035, 9.616], [-1.934, 1.309, 9.611], [-3.862, 5.43, 9.624], [-11.547, 5.428, 9.626], [-5.78, 1.357, 9.622], [-9.63, 1.358, 9.623], [-3.816, 4.026, 11.515], [-0.057, 4.023, 11.516], [-5.825, 2.754, 11.517], [-9.587, 2.752, 11.518], [-1.939, 2.595, 11.558], [-7.708, 4.182, 11.561], [-0.539, 2.036, 13.759], [-6.31, 4.742, 13.763], [-3.325, 2.033, 13.769], [-9.093, 4.744, 13.774], [-0.174, 4.858, 13.808], [-3.683, 4.854, 13.809], [-5.945, 1.921, 13.81], [-9.45, 1.922, 13.812], [-1.93, 0.589, 15.297], [-1.929, 3.428, 15.302], [-7.697, 0.751, 15.302], [-7.698, 3.354, 15.307], [-0.232, 4.737, 16.673], [-6.001, 2.04, 16.675], [-0.312, 2.022, 16.725], [-9.391, 2.042, 16.677], [-3.62, 4.738, 16.677], [-6.081, 4.756, 16.73], [-3.54, 2.024, 16.731], [-9.311, 4.758, 16.736], [-7.696, 3.37, 18.113], [-1.925, 3.413, 18.111], [-7.695, 0.702, 18.12], [-1.925, 0.643, 18.117], [-0.272, 4.747, 19.568], [-6.071, 4.749, 19.57], [-0.301, 2.028, 19.568], [-6.041, 2.031, 19.57], [-9.315, 4.752, 19.572], [-3.574, 4.75, 19.568], [-9.345, 2.034, 19.57], [-3.545, 2.031, 19.57], [-7.694, 3.371, 21.031], [-1.923, 3.414, 21.028], [-7.693, 0.704, 21.023], [-1.923, 0.644, 21.021]]}, "structure_relaxed_in_r2scan": {"lattice_angstrom": [[0.0, 5.44, 0.0], [-11.539, 0.0, 0.0], [-0.025, -0.016, 39.16]], "species": ["Ga", "Ga", "Ga", "Ga", "Ga", "Ga", "Ga", "Ga", "Cu", "Cu", "Cu", "Cu", "Ga", "Ga", "Ga", "Ga", "Ga", "Ga", "Ga", "Ga", "Si", "Si", "Si", "Si", "Si", "Si", "Si", "Si", "Si", "Si", "Si", "Si", "Si", "Si", "Si", "Si", "Si", "Si", "Si", "Si", "Si", "Si", "Si", "Si", "Si", "Si", "Si", "Si", "Si", "Si", "Si", "Si", "Si", "Si", "Si", "Si", "Si", "Si", "Si", "Si", "Si", "Si", "Si", "Si", "Si", "Si", "Si", "Si", "Si", "Si", "Si", "Si", "Si", "Si", "Si", "Si", "Si", "Si", "Si", "Si", "Si", "Si", "Si", "Si", "Si", "Si", "Si", "Si", "Si", "Si", "Si", "Si", "Si", "Si", "Si", "Si", "Si", "Si", "Ga", "Ga", "Ga", "Ga", "Ga", "Ga", "Ga", "Ga", "Cu", "Cu", "Cu", "Cu", "Ga", "Ga", "Ga", "Ga", "Ga", "Ga", "Ga", "Ga", "Cu", "Cu", "Cu", "Cu", "Ga", "Ga", "Ga", "Ga", "Ga", "Ga", "Ga", "Ga", "Cu", "Cu", "Cu", "Cu"], "cartesian_positions_angstrom": [[-9.305, 4.774, -16.759], [-3.536, 2.042, -16.759], [-6.038, 4.772, -16.758], [-0.268, 2.041, -16.757], [-9.354, 2.054, -16.694], [-3.584, 4.761, -16.695], [-0.22, 4.761, -16.692], [-5.99, 2.053, -16.69], [-7.673, 3.383, -15.351], [-1.903, 3.432, -15.351], [-7.673, 0.78, -15.331], [-1.904, 0.594, -15.331], [-9.458, 1.93, -13.805], [-5.889, 1.928, -13.802], [-3.69, 4.885, -13.804], [-0.12, 4.886, -13.802], [-9.039, 4.763, -13.789], [-3.269, 2.052, -13.79], [-6.315, 4.763, -13.783], [-0.545, 2.051, -13.783], [-7.682, 4.212, -11.532], [-1.912, 2.6, -11.531], [-9.558, 2.778, -11.504], [-5.805, 2.78, -11.503], [-3.788, 4.034, -11.504], [-0.035, 4.033, -11.504], [-9.612, 1.376, -9.614], [-5.756, 1.376, -9.614], [-11.525, 5.434, -9.614], [-3.843, 5.435, -9.614], [-1.914, 1.311, -9.595], [-7.684, 0.06, -9.595], [-1.917, 2.724, -7.707], [-7.686, 4.083, -7.708], [-9.614, 2.728, -7.69], [-5.76, 2.728, -7.69], [-3.843, 4.08, -7.691], [-11.53, 4.081, -7.69], [-1.92, 1.368, -5.776], [-9.61, 1.36, -5.772], [-5.768, 1.36, -5.771], [0.002, 0.004, -5.77], [-7.689, -0.004, -5.775], [-3.841, 0.004, -5.77], [0.0, 4.08, -3.846], [-7.693, 4.08, -3.846], [-3.846, 4.08, -3.846], [-9.616, 2.72, -3.846], [-5.77, 2.72, -3.846], [-1.923, 2.72, -3.846], [-9.616, 1.36, -1.923], [-5.77, 1.36, -1.923], [-1.923, 1.36, -1.923], [-7.693, 0.0, -1.923], [-3.846, 0.0, -1.923], [0.0, 0.0, -1.923], [-7.693, 4.08, 0.0], [-3.846, 4.08, 0.0], [0.0, 4.08, 0.0], [-5.77, 2.72, 0.0], [-1.923, 2.72, 0.0], [-9.616, 2.72, 0.0], [-5.77, 1.36, 1.923], [-1.923, 1.36, 1.923], [-9.616, 1.36, 1.923], [-3.846, 0.0, 1.923], [0.0, 0.0, 1.923], [-7.693, 0.0, 1.923], [-3.846, 4.08, 3.846], [0.0, 4.08, 3.846], [-7.693, 4.08, 3.846], [-1.923, 2.72, 3.846], [-9.616, 2.72, 3.846], [-5.77, 2.72, 3.846], [-1.926, 1.365, 5.774], [-9.617, 1.356, 5.77], [-5.774, 1.356, 5.77], [-0.005, 0.001, 5.77], [-7.696, -0.007, 5.775], [-3.847, 0.001, 5.771], [-3.855, 4.073, 7.689], [-11.541, 4.073, 7.689], [-5.772, 2.721, 7.689], [-9.625, 2.721, 7.689], [-7.698, 4.077, 7.706], [-1.928, 2.718, 7.706], [-7.7, 0.051, 9.593], [-1.93, 1.301, 9.592], [-3.859, 5.425, 9.612], [-11.541, 5.425, 9.612], [-5.771, 1.366, 9.611], [-9.629, 1.366, 9.611], [-3.808, 4.021, 11.5], [-0.055, 4.02, 11.5], [-5.825, 2.767, 11.5], [-9.577, 2.766, 11.501], [-1.932, 2.588, 11.529], [-7.702, 4.2, 11.529], [-0.567, 2.036, 13.781], [-6.338, 4.747, 13.78], [-3.292, 2.034, 13.784], [-9.062, 4.747, 13.786], [-0.143, 4.871, 13.799], [-3.714, 4.868, 13.8], [-5.913, 1.913, 13.798], [-9.482, 1.914, 13.8], [-1.928, 0.578, 15.326], [-1.928, 3.415, 15.347], [-7.698, 0.764, 15.327], [-7.698, 3.366, 15.347], [-0.245, 4.744, 16.685], [-6.015, 2.037, 16.686], [-0.293, 2.025, 16.752], [-9.379, 2.037, 16.689], [-3.61, 4.744, 16.688], [-6.063, 4.756, 16.753], [-3.562, 2.025, 16.753], [-9.331, 4.757, 16.755], [-7.696, 3.383, 18.11], [-1.927, 3.399, 18.109], [-7.696, 0.684, 18.113], [-1.927, 0.658, 18.112], [-0.285, 4.747, 19.576], [-6.061, 4.745, 19.577], [-0.291, 2.036, 19.576], [-6.054, 2.034, 19.577], [-9.33, 4.746, 19.577], [-3.567, 4.747, 19.576], [-9.337, 2.035, 19.577], [-3.561, 2.036, 19.577], [-7.696, 3.383, 21.045], [-1.926, 3.399, 21.044], [-7.696, 0.685, 21.041], [-1.926, 0.658, 21.04]]}}, {"contact_face": "(100)", "contact_strains_percent": [2.5, -5.3], "area_angstrom2": 62.8, "formula": "Cu16Ga40Si78", "electron_barrier_eV": 0.77, "hole_barrier_eV": 0.35, "interface_energy_J_per_m2": 0.76, "k_mesh": [6, 2, 1], "largest_force_eV_per_angstrom": 0.061, "relaxation_settled": true, "thickest_mixed_layer_angstrom": 0.0, "contact_atoms": 56, "contact_atoms_over_3.6_angstrom_from_the_semiconductors": 40, "structure_from_the_learned_potential": {"lattice_angstrom": [[0.0, 5.44, 0.0], [-11.539, 0.0, 0.0], [-2.459, -0.023, 39.235]], "species": ["Ga", "Ga", "Ga", "Ga", "Ga", "Ga", "Ga", "Ga", "Cu", "Cu", "Cu", "Cu", "Ga", "Ga", "Ga", "Ga", "Ga", "Ga", "Ga", "Ga", "Si", "Si", "Si", "Si", "Si", "Si", "Si", "Si", "Si", "Si", "Si", "Si", "Si", "Si", "Si", "Si", "Si", "Si", "Si", "Si", "Si", "Si", "Si", "Si", "Si", "Si", "Si", "Si", "Si", "Si", "Si", "Si", "Si", "Si", "Si", "Si", "Si", "Si", "Si", "Si", "Si", "Si", "Si", "Si", "Si", "Si", "Si", "Si", "Si", "Si", "Si", "Si", "Si", "Si", "Si", "Si", "Si", "Si", "Si", "Si", "Si", "Si", "Si", "Si", "Si", "Si", "Si", "Si", "Si", "Si", "Si", "Si", "Si", "Si", "Si", "Si", "Si", "Si", "Ga", "Ga", "Ga", "Ga", "Ga", "Ga", "Ga", "Ga", "Cu", "Cu", "Cu", "Cu", "Ga", "Ga", "Ga", "Ga", "Ga", "Ga", "Ga", "Ga", "Cu", "Cu", "Cu", "Cu", "Ga", "Ga", "Ga", "Ga", "Ga", "Ga", "Ga", "Ga", "Cu", "Cu", "Cu", "Cu"], "cartesian_positions_angstrom": [[-7.676, 1.933, -16.905], [-1.906, 4.89, -16.901], [-10.535, 1.888, -16.803], [-4.82, 1.9, -16.804], [-4.763, 4.937, -16.802], [-10.593, 4.925, -16.803], [-1.908, 1.88, -16.694], [-7.68, 4.944, -16.69], [-9.212, 3.474, -15.324], [-3.44, 3.354, -15.324], [-0.372, 3.338, -15.32], [-6.139, 3.491, -15.322], [-7.661, 1.873, -14.248], [-1.894, 4.954, -14.238], [-1.929, 1.935, -13.793], [-7.698, 4.894, -13.793], [-5.028, 1.91, -13.744], [-10.301, 1.887, -13.741], [-10.796, 4.916, -13.74], [-4.538, 4.937, -13.735], [-1.913, 2.825, -11.55], [-7.682, 3.995, -11.551], [-5.719, 2.697, -11.507], [-11.489, 4.123, -11.507], [-9.644, 2.694, -11.504], [-3.873, 4.125, -11.504], [-1.915, 1.408, -9.652], [-7.683, 5.41, -9.652], [-5.77, 1.336, -9.613], [-0.002, 0.043, -9.611], [-9.598, 1.333, -9.61], [-3.829, 0.044, -9.609], [-9.608, 2.722, -7.701], [-5.765, 2.723, -7.701], [-1.916, 2.734, -7.699], [-11.533, 4.092, -7.702], [-3.838, 4.091, -7.701], [-7.686, 4.081, -7.702], [-1.92, 1.364, -5.778], [-9.612, 1.364, -5.774], [-5.764, 1.365, -5.774], [0.004, 0.003, -5.771], [-7.689, 0.003, -5.775], [-3.844, 0.001, -5.771], [0.0, 4.08, -3.846], [-7.693, 4.08, -3.846], [-3.846, 4.08, -3.846], [-9.616, 2.72, -3.846], [-5.77, 2.72, -3.846], [-1.923, 2.72, -3.846], [-9.616, 1.36, -1.923], [-5.77, 1.36, -1.923], [-1.923, 1.36, -1.923], [-7.693, 0.0, -1.923], [-3.846, 0.0, -1.923], [0.0, 0.0, -1.923], [-7.693, 4.08, 0.0], [-3.846, 4.08, 0.0], [0.0, 4.08, 0.0], [-5.77, 2.72, 0.0], [-1.923, 2.72, 0.0], [-9.616, 2.72, 0.0], [-5.77, 1.36, 1.923], [-1.923, 1.36, 1.923], [-9.616, 1.36, 1.923], [-3.846, 0.0, 1.923], [0.0, 0.0, 1.923], [-7.693, 0.0, 1.923], [-3.846, 4.08, 3.846], [0.0, 4.08, 3.846], [-7.693, 4.08, 3.846], [-1.923, 2.72, 3.846], [-9.616, 2.72, 3.846], [-5.77, 2.72, 3.846], [-1.926, 1.358, 5.771], [-9.621, 1.358, 5.771], [-5.772, 1.363, 5.777], [-0.005, -0.004, 5.777], [-7.695, -0.0, 5.772], [-3.852, -0.001, 5.772], [-7.702, 4.074, 7.692], [-3.852, 4.074, 7.694], [-9.623, 2.717, 7.694], [-1.932, 2.718, 7.695], [-11.546, 4.08, 7.711], [-5.778, 2.713, 7.712], [-11.553, 0.039, 9.619], [-5.782, 1.305, 9.616], [-9.624, 1.355, 9.618], [-7.708, 5.423, 9.622], [-3.856, 5.427, 9.622], [-1.939, 1.361, 9.622], [-9.663, 2.75, 11.51], [-3.894, 4.024, 11.511], [-7.676, 4.019, 11.512], [-1.906, 2.758, 11.516], [-11.552, 4.168, 11.553], [-5.784, 2.609, 11.552], [-4.246, 4.931, 13.729], [-7.356, 4.933, 13.73], [-10.002, 1.845, 13.732], [-1.587, 1.844, 13.734], [-10.235, 4.832, 13.786], [-4.464, 1.945, 13.794], [-7.146, 1.949, 13.806], [-1.382, 4.827, 13.806], [-8.689, 3.395, 15.23], [-2.925, 3.387, 15.231], [-5.804, 3.473, 15.252], [-0.031, 3.311, 15.252], [-1.512, 1.841, 16.648], [-7.284, 4.937, 16.652], [-4.33, 4.937, 16.646], [-10.096, 1.842, 16.643], [-10.159, 4.876, 16.711], [-4.39, 1.903, 16.712], [-1.456, 4.873, 16.719], [-7.225, 1.905, 16.721], [-2.925, 3.387, 18.106], [-5.804, 3.445, 18.097], [-8.696, 3.393, 18.108], [-0.033, 3.335, 18.094], [-1.484, 1.863, 19.555], [-4.374, 1.875, 19.552], [-7.243, 1.898, 19.55], [-10.13, 1.883, 19.563], [-1.474, 4.878, 19.55], [-4.36, 4.894, 19.564], [-7.256, 4.914, 19.558], [-10.146, 4.902, 19.555], [-2.921, 3.348, 21.007], [-5.809, 3.358, 21.01], [-8.69, 3.434, 21.01], [-0.042, 3.422, 21.012]]}, "structure_relaxed_in_r2scan": {"lattice_angstrom": [[0.0, 5.44, 0.0], [-11.539, 0.0, 0.0], [-2.445, -0.019, 39.157]], "species": ["Ga", "Ga", "Ga", "Ga", "Ga", "Ga", "Ga", "Ga", "Cu", "Cu", "Cu", "Cu", "Ga", "Ga", "Ga", "Ga", "Ga", "Ga", "Ga", "Ga", "Si", "Si", "Si", "Si", "Si", "Si", "Si", "Si", "Si", "Si", "Si", "Si", "Si", "Si", "Si", "Si", "Si", "Si", "Si", "Si", "Si", "Si", "Si", "Si", "Si", "Si", "Si", "Si", "Si", "Si", "Si", "Si", "Si", "Si", "Si", "Si", "Si", "Si", "Si", "Si", "Si", "Si", "Si", "Si", "Si", "Si", "Si", "Si", "Si", "Si", "Si", "Si", "Si", "Si", "Si", "Si", "Si", "Si", "Si", "Si", "Si", "Si", "Si", "Si", "Si", "Si", "Si", "Si", "Si", "Si", "Si", "Si", "Si", "Si", "Si", "Si", "Si", "Si", "Ga", "Ga", "Ga", "Ga", "Ga", "Ga", "Ga", "Ga", "Cu", "Cu", "Cu", "Cu", "Ga", "Ga", "Ga", "Ga", "Ga", "Ga", "Ga", "Ga", "Cu", "Cu", "Cu", "Cu", "Ga", "Ga", "Ga", "Ga", "Ga", "Ga", "Ga", "Ga", "Cu", "Cu", "Cu", "Cu"], "cartesian_positions_angstrom": [[-7.687, 1.906, -16.979], [-1.918, 4.912, -16.978], [-10.555, 1.874, -16.778], [-4.808, 1.888, -16.785], [-4.785, 4.945, -16.78], [-10.579, 4.931, -16.784], [-1.917, 1.892, -16.68], [-7.688, 4.926, -16.679], [-9.205, 3.449, -15.351], [-3.435, 3.37, -15.351], [-0.392, 3.352, -15.353], [-6.161, 3.468, -15.352], [-7.655, 1.797, -14.369], [-1.888, 5.023, -14.369], [-1.944, 1.967, -13.785], [-7.718, 4.852, -13.784], [-5.115, 1.891, -13.749], [-10.198, 1.85, -13.74], [-10.884, 4.927, -13.746], [-4.432, 4.967, -13.739], [-1.914, 2.822, -11.526], [-7.684, 3.991, -11.527], [-5.718, 2.693, -11.494], [-11.487, 4.119, -11.492], [-9.645, 2.684, -11.488], [-3.875, 4.129, -11.489], [-1.914, 1.406, -9.638], [-7.684, 5.404, -9.638], [-5.772, 1.333, -9.601], [-0.002, 0.037, -9.6], [-9.597, 1.328, -9.596], [-3.828, 0.042, -9.597], [-9.607, 2.723, -7.697], [-5.767, 2.723, -7.698], [-1.918, 2.734, -7.696], [-11.536, 4.086, -7.697], [-3.838, 4.086, -7.697], [-7.686, 4.076, -7.695], [-1.92, 1.363, -5.776], [-9.613, 1.364, -5.771], [-5.765, 1.364, -5.772], [0.005, 0.002, -5.769], [-7.69, 0.002, -5.773], [-3.844, 0.002, -5.769], [0.0, 4.08, -3.846], [-7.693, 4.08, -3.846], [-3.846, 4.08, -3.846], [-9.616, 2.72, -3.846], [-5.77, 2.72, -3.846], [-1.923, 2.72, -3.846], [-9.616, 1.36, -1.923], [-5.77, 1.36, -1.923], [-1.923, 1.36, -1.923], [-7.693, 0.0, -1.923], [-3.846, 0.0, -1.923], [0.0, 0.0, -1.923], [-7.693, 4.08, 0.0], [-3.846, 4.08, 0.0], [0.0, 4.08, 0.0], [-5.77, 2.72, 0.0], [-1.923, 2.72, 0.0], [-9.616, 2.72, 0.0], [-5.77, 1.36, 1.923], [-1.923, 1.36, 1.923], [-9.616, 1.36, 1.923], [-3.846, 0.0, 1.923], [0.0, 0.0, 1.923], [-7.693, 0.0, 1.923], [-3.846, 4.08, 3.846], [0.0, 4.08, 3.846], [-7.693, 4.08, 3.846], [-1.923, 2.72, 3.846], [-9.616, 2.72, 3.846], [-5.77, 2.72, 3.846], [-1.924, 1.356, 5.77], [-9.621, 1.356, 5.769], [-5.772, 1.366, 5.779], [-0.002, -0.008, 5.779], [-7.693, 0.002, 5.77], [-3.851, 0.001, 5.77], [-7.702, 4.077, 7.691], [-3.845, 4.079, 7.692], [-9.616, 2.716, 7.692], [-1.932, 2.717, 7.692], [-11.544, 4.071, 7.712], [-5.774, 2.724, 7.712], [-11.546, 0.038, 9.611], [-5.777, 1.313, 9.609], [-9.62, 1.36, 9.615], [-7.699, 5.423, 9.62], [-3.851, 5.432, 9.617], [-1.929, 1.368, 9.62], [-9.657, 2.756, 11.501], [-3.889, 4.032, 11.502], [-7.67, 4.022, 11.507], [-1.9, 2.767, 11.51], [-11.542, 4.188, 11.554], [-5.775, 2.6, 11.553], [-4.165, 4.936, 13.738], [-7.438, 4.929, 13.742], [-9.926, 1.846, 13.736], [-1.671, 1.853, 13.742], [-10.277, 4.852, 13.84], [-4.506, 1.931, 13.842], [-7.115, 1.929, 13.874], [-1.349, 4.853, 13.876], [-8.696, 3.395, 15.274], [-2.928, 3.388, 15.274], [-5.803, 3.465, 15.294], [-0.032, 3.318, 15.292], [-1.504, 1.842, 16.637], [-7.275, 4.939, 16.641], [-4.342, 4.941, 16.634], [-10.11, 1.84, 16.63], [-10.161, 4.888, 16.747], [-4.391, 1.894, 16.747], [-1.456, 4.886, 16.757], [-7.225, 1.896, 16.756], [-2.928, 3.386, 18.07], [-5.799, 3.437, 18.072], [-8.7, 3.393, 18.07], [-0.029, 3.343, 18.07], [-1.484, 1.867, 19.508], [-4.368, 1.888, 19.566], [-7.243, 1.901, 19.53], [-10.128, 1.887, 19.5], [-1.473, 4.879, 19.53], [-4.358, 4.893, 19.502], [-7.255, 4.913, 19.509], [-10.139, 4.89, 19.566], [-2.889, 3.352, 20.988], [-5.836, 3.368, 20.983], [-8.659, 3.428, 20.988], [-0.067, 3.412, 20.984]]}}], "notes_on_the_results": {"notes": ["the search could add or remove atoms at the chemical potentials given, as if from a reservoir, and the interface energy includes what that gained; had the two crystals been their only source, with pure elements left over, the same cells would give 0.82 J/m², or less if those elements reacted in turn"]}, "run_times": ["structure search with the learned potential PET-MAD, 3 runs (134 to 150 atoms): 644 to 807 s each on 16 vCPUs (AMD EPYC).", "r²SCAN relaxation in our DFT code, 3 runs (134 to 150 atoms): 134 to 223 s each on 16 vCPUs (AMD EPYC, Intel Xeon).", "r²SCAN single point in our DFT code (150 atoms): 499 s on 16 vCPUs (AMD EPYC).", "r²SCAN single point in our DFT code, 2 runs (134 atoms): 95 to 105 s each on 16 vCPUs (AMD EPYC, Intel Xeon)."]}